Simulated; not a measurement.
{"material": "Two layers of H-WSeTe (Se–W–Te from the bottom), parallel", "series": ["One layer on H-WSeTe (Se–W–Te from the bottom), parallel, on a common lattice: the upper layer changes", "H-WSeTe (Se–W–Te from the bottom) on one layer, parallel, on a common lattice: the lower layer changes"], "method": "Plane-wave PAW DFT in VASP, with static nuclei and a dipole correction, for a free-standing stack. It's relaxed in r²SCAN+rVV10 at 380 eV and 12×12 k-points, and again in each of rev-vdW-DF2, optB86b-vdW and LDA, on that method's own lattice. The lattice is the lone layer's. HSE06-D3(BJ) gives single points on the r²SCAN+rVV10 structures, at 350 eV and 9×9 k-points. Levels are generalised Kohn–Sham ones, on the mesh and the lines of symmetry, or for HSE06 on its mesh and at the main method's edges and valleys. Spin–orbit coupling is left out unless it's named, and starts with spin were tried in r²SCAN+rVV10. Each layer's type of structure is assumed, and it may never have been made in that form. The whole upper layer is shifted along the cell's long diagonal, and at each shift only its mean place in the plane is held. Each stacking keeps its symmetry, which in the hollows is threefold. Barriers and stresses are read from a Fourier series through those energies and slopes. Real bilayers switch by moving their walls, so the barrier gives no coercive field. The FFT grids are set by hand, so that compared runs share them, and VASP warns wherever one is under its accurate size.", "definitions": "In the eclipsed stacking the facing anions lie over each other, and the hollow ones are a third and two thirds of the cell's long diagonal from it. A stacking's letters are its planes' sites from the bottom, with capitals for the anions and a space between layers. Two layers are parallel if the sites run the same way from the first plane of each to its second. The binding energy is against the layers alone on the same lattice, per area of one interface, and a spacing is between the facing planes of atoms. The potential's step is the electrostatic potential in the vacuum above less that below, and so is positive where the dipole points up. An electron's vacuum level is that much higher below than above. The polarisation is the dipole per area, which is ε₀ times the step. The moved electrons are those that cross the middle of a gap as the layers are put together.", "known_errors": ["Against measurements, r²SCAN+rVV10's mean absolute error, as a share of their mean, is 16% for the steps of BN's and four dichalcogenides' parallel stacks of 2 to 6 layers (chiefly Wang et al., arXiv:2108.07659, and Cao et al., arXiv:2407.20303; 14 values, mostly too low; 18% in changes between like cases, with 13 of 16 the right way; mark met); 2.8% for a BN bilayer's steps up to 1.7 GPa (arXiv:2609.30491; 5 values, mostly too high; 13% in changes between like cases, with 10 of 10 the right way; mark met); 6% for the splittings at K between the layers of WSe₂ (2 values; 36% in changes between like cases, with 1 of 1 the right way; mark met); 7% for bilayers' shear modes (10 values, mostly too low; 29% in changes between like cases, with 4 of 4 the right way; mark met); 6% for their breathing modes (7 values, mostly too low; 48% in changes between like cases, with 5 of 5 the right way; mark met); 51% for a shear wall's width in WS₂ (Weston et al., arXiv:1911.12664, who don't define it; 1 value, too high; mark missed); 0.3% for hexagonal layers' lattice constants, against their bulk crystals' (11 values, mostly too high; 2.2% in changes between like cases, with 53 of 53 the right way; mark met); 1.6% for the distances between layers' middles, against their bulk crystals' (13 values, mostly too high; 3.4% in changes between like cases, with 67 of 67 the right way; mark met). The marks are our own, and were set beforehand.", "Barriers and binding energies weren't checked against measurements. In an early sample of these bilayers, the bridge's energy differs from the RPA's by 6% (40 cases, and 30% at worst) in r²SCAN+rVV10, and by 77% (40 cases, mostly above, and 124% at worst) in HSE06-D3(BJ). Neither the RPA nor HSE06-D3(BJ) has its own spacings, on which that energy depends steeply.", "The LDA has no long-range dispersion. Its binding energies in an early sample of bilayers differ from r²SCAN+rVV10's by 34% (144 cases, mostly below, and 50% at worst).", "In an early sample, Quantum ESPRESSO differs from VASP by 7% (47 cases, mostly below, and at worst −9.9 against +1.9 mV) in the step, and 11% (56 cases, mostly below, and 18% at worst) in the bridge's energy. Each such percentage is the sum of the differences' sizes over the sum of the values'. A later case can differ by more than the sample's worst.", "A Janus layer's own step differs between the codes through Quantum ESPRESSO's potentials, which were made for PBE. In one MoSSe layer its step is 11% under VASP's with PseudoDojo's and 5% over with SG15's, while harder potentials move VASP's by under 2%.", "Band edges and gaps weren't checked against measurements. These methods' gaps, HSE06's included, are usually under a free layer's quasiparticle gap."], "layers_from_the_bottom": [{"layer": "H-WSeTe (Se–W–Te from the bottom)", "structure": "trigonal prismatic (H)", "r²SCAN+rVV10": {"own_lattice_constant_A": 3.419, "strain_percent": 0.0, "size_of_its_own_step_V": 0.748}}], "symmetry": "The two hollow stackings aren't related by symmetry, so they can differ in energy, and their dipoles needn't be opposite.", "lattice_constant_A": {"r²SCAN+rVV10": 3.419, "rev-vdW-DF2": 3.414, "optB86b-vdW": 3.41, "LDA": 3.363}, "binding_energy_in_the_lower_hollow_meV_per_A2": {"r²SCAN+rVV10": 21.91, "LDA": 13.98}, "stackings": {"first hollow": {"sites": "AbA BcB", "spacing_A": {"r²SCAN+rVV10": 3.402, "rev-vdW-DF2": 3.287, "optB86b-vdW": 3.297, "LDA": 3.173}, "potential's_step_mV": {"r²SCAN+rVV10": 1344.0, "rev-vdW-DF2": 1198.9, "optB86b-vdW": 1203.3, "LDA": 1159.6, "HSE06-D3(BJ)": 1398.9}, "upward_force_left_on_the_upper_layer_eV_per_A_per_cell": {"HSE06-D3(BJ)": -0.193}, "electrons_moved_up_1e12_per_cm2": {"r²SCAN+rVV10": [4.93]}, "shear_mode_of_rigid_layers_per_cm": {"r²SCAN+rVV10": 13.8, "optB86b-vdW": 15.0, "LDA": 17.0}, "breathing_mode_of_rigid_layers_per_cm": {"r²SCAN+rVV10": 23.1, "rev-vdW-DF2": 24.1, "optB86b-vdW": 23.8, "LDA": 24.6}, "gap_eV": {"r²SCAN+rVV10": 0.885, "rev-vdW-DF2": 0.919, "rev-vdW-DF2 with spin–orbit coupling": 0.596, "optB86b-vdW": 0.917, "LDA": 0.979, "HSE06": 1.165}, "valence_and_conduction_edges_against_the_vacuum_above_eV": {"r²SCAN+rVV10": [-4.19, -3.305], "rev-vdW-DF2": [-4.317, -3.398], "rev-vdW-DF2 with spin–orbit coupling": [-4.079, -3.483], "optB86b-vdW": [-4.261, -3.344], "LDA": [-4.414, -3.434], "HSE06": [-4.273, -3.109]}, "their_places": {"r²SCAN+rVV10": ["K, with 100% and 0% on the layers from the bottom", "K, with 0% and 100% on the layers from the bottom"], "rev-vdW-DF2 with spin–orbit coupling": ["K, with 100% and 0% on the layers from the bottom", "0.58 of the way from Γ to K, with 11% and 89% on the layers from the bottom"], "HSE06": ["K, with 100% and 0% on the layers from the bottom", "K, with 0% and 100% on the layers from the bottom"]}}, "second hollow": {"sites": "AbA CaC", "energy_over_the_first_hollow_meV_per_cell": {"r²SCAN+rVV10": 6.95, "LDA": 10.64, "HSE06-D3(BJ)": 15.61}, "spacing_A": {"r²SCAN+rVV10": 3.456, "rev-vdW-DF2": 3.348, "optB86b-vdW": 3.354, "LDA": 3.248}, "potential's_step_mV": {"r²SCAN+rVV10": 1440.7, "rev-vdW-DF2": 1307.4, "optB86b-vdW": 1307.7, "LDA": 1292.8, "HSE06-D3(BJ)": 1491.7}, "upward_force_left_on_the_upper_layer_eV_per_A_per_cell": {"HSE06-D3(BJ)": -0.188}, "electrons_moved_up_1e12_per_cm2": {"r²SCAN+rVV10": [2.0]}, "shear_mode_of_rigid_layers_per_cm": {"r²SCAN+rVV10": 12.1, "optB86b-vdW": 13.1, "LDA": 14.4}, "breathing_mode_of_rigid_layers_per_cm": {"r²SCAN+rVV10": 22.8, "rev-vdW-DF2": 23.7, "optB86b-vdW": 23.6, "LDA": 24.0}, "gap_eV": {"r²SCAN+rVV10": 0.781, "rev-vdW-DF2": 0.788, "rev-vdW-DF2 with spin–orbit coupling": 0.457, "optB86b-vdW": 0.791, "LDA": 0.82, "HSE06": 1.065}, "valence_and_conduction_edges_against_the_vacuum_above_eV": {"r²SCAN+rVV10": [-4.081, -3.3], "rev-vdW-DF2": [-4.194, -3.406], "rev-vdW-DF2 with spin–orbit coupling": [-3.957, -3.5], "optB86b-vdW": [-4.143, -3.352], "LDA": [-4.266, -3.447], "HSE06": [-4.169, -3.104]}, "their_places": {"r²SCAN+rVV10": ["K, with 99% and 1% on the layers from the bottom", "K, with 0% and 100% on the layers from the bottom"], "rev-vdW-DF2 with spin–orbit coupling": ["K, with 98% and 2% on the layers from the bottom", "0.58 of the way from Γ to K, with 8% and 92% on the layers from the bottom"], "HSE06": ["K, with 99% and 1% on the layers from the bottom", "K, with 0% and 100% on the layers from the bottom"]}}, "bridge": {"sites": "midway between the hollows", "energy_over_the_first_hollow_meV_per_cell": {"r²SCAN+rVV10": 19.21, "LDA": 26.42, "HSE06-D3(BJ)": 41.67}, "spacing_A": {"r²SCAN+rVV10": 3.539, "LDA": 3.36}, "potential's_step_mV": {"r²SCAN+rVV10": 1394.8, "LDA": 1230.6, "HSE06-D3(BJ)": 1448.5}, "upward_force_left_on_the_upper_layer_eV_per_A_per_cell": {"HSE06-D3(BJ)": -0.176}}, "eclipsed": {"sites": "AbA AbA", "energy_over_the_first_hollow_meV_per_cell": {"r²SCAN+rVV10": 78.4, "LDA": 82.75, "HSE06-D3(BJ)": 167.06}, "spacing_A": {"r²SCAN+rVV10": 4.044, "rev-vdW-DF2": 3.948, "optB86b-vdW": 3.952, "LDA": 3.968}, "potential's_step_mV": {"r²SCAN+rVV10": 1407.8, "rev-vdW-DF2": 1268.3, "optB86b-vdW": 1272.3, "LDA": 1256.6, "HSE06-D3(BJ)": 1464.8}, "upward_force_left_on_the_upper_layer_eV_per_A_per_cell": {"HSE06-D3(BJ)": -0.138}}}, "sliding_between_the_hollows": {"change_in_the_step_from_the_first_to_the_second_mV": {"r²SCAN+rVV10": 96.7, "rev-vdW-DF2": 108.6, "optB86b-vdW": 104.4, "LDA": 133.2, "HSE06-D3(BJ)": 92.8}, "half_the_change_in_polarisation_pC_per_m": {"r²SCAN+rVV10": 0.428, "rev-vdW-DF2": 0.481, "optB86b-vdW": 0.462, "LDA": 0.59, "HSE06-D3(BJ)": 0.411}, "methods_agree_on_that_change's_sign": "yes", "methods_agree_on_the_lower_hollow": "yes", "barrier_from_the_lower_hollow_meV_per_cell": {"r²SCAN+rVV10": 19.33, "LDA": 26.59}, "barrier_from_the_lower_hollow_meV_per_A2": {"r²SCAN+rVV10": 1.91, "LDA": 2.715}, "barrier_from_the_higher_hollow_meV_per_cell": {"r²SCAN+rVV10": 12.39, "LDA": 15.95}, "largest_shear_stress_out_of_the_lower_hollow_MPa": {"r²SCAN+rVV10": 464.0, "LDA": 685.0}}, "r²SCAN+rVV10_along_the_long_diagonal": {"shift_from_the_eclipsed_stacking_A": [0.0, 0.987, 1.974, 2.468, 2.961, 3.455, 3.948, 4.935], "energy_meV_per_cell": [78.4, 49.8, 0.0, 10.29, 19.21, 14.49, 6.95, 50.66], "spacing_A": [4.044, 3.78, 3.402, 3.476, 3.539, 3.507, 3.456, 3.79], "potential's_step_mV": [1407.8, 1390.6, 1344.0, 1362.8, 1394.8, 1424.9, 1440.7, 1407.6]}, "r²SCAN+rVV10_structure_in_the_first_hollow": {"cell_A": [[2.9611, -1.7096, 0.0], [2.9611, 1.7096, 0.0], [0.0, 0.0, 25.0]], "fractional_positions": {"Se": "0.0000 0.0000 0.2931; 0.3333 0.3333 0.5681", "W": "0.3333 0.3333 0.3576; 0.6667 0.6667 0.6326", "Te": "0.0000 0.0000 0.4320; 0.3333 0.3333 0.7069"}}, "run_times": ["r²SCAN+rVV10 relaxation in VASP, 6 runs (3 to 6 atoms): 89 to 243 s each on 8 vCPUs (AMD EPYC, Intel Xeon).", "r²SCAN+rVV10 relaxation in VASP, 6 runs (6 atoms): 264 to 944 s each on 16 vCPUs (AMD EPYC, Intel Xeon).", "r²SCAN+rVV10 single point and bands in VASP, 2 runs (6 atoms): 123 s each on 16 vCPUs (AMD EPYC).", "r²SCAN+rVV10 single points in VASP, 2 runs (6 atoms): 312 to 443 s each on 8 vCPUs (AMD EPYC, Intel Xeon).", "rev-vdW-DF2 relaxation in VASP, 10 runs (3 to 6 atoms): 32 to 315 s each on 8 vCPUs (AMD EPYC).", "rev-vdW-DF2 single point and bands in VASP, 2 runs (6 atoms): 107 to 223 s each on 8 vCPUs (AMD EPYC).", "rev-vdW-DF2 single point and bands with spin–orbit coupling in VASP, 2 runs (6 atoms): 366 to 456 s each on 16 vCPUs (AMD EPYC).", "rev-vdW-DF2 single points in VASP, 2 runs (6 atoms): 248 to 293 s each on 8 vCPUs (AMD EPYC).", "optB86b-vdW relaxation in VASP, 10 runs (3 to 6 atoms): 41 to 243 s each on 8 vCPUs (AMD EPYC, Intel Xeon).", "optB86b-vdW single point and bands in VASP, 2 runs (6 atoms): 86 to 113 s each on 8 vCPUs (AMD EPYC, Intel Xeon).", "optB86b-vdW single points in VASP, 2 runs (6 atoms): 250 to 268 s each on 8 vCPUs (AMD EPYC).", "LDA relaxation in VASP, 10 runs (3 to 6 atoms): 25 to 326 s each on 8 vCPUs (AMD EPYC, Intel Xeon).", "LDA single point and bands in VASP, 2 runs (6 atoms): 66 to 79 s each on 8 vCPUs (AMD EPYC, Intel Xeon).", "LDA single points in VASP, 2 runs (6 atoms): 173 to 196 s each on 8 vCPUs (AMD EPYC).", "HSE06-D3(BJ) single point in VASP, 4 runs (6 atoms): 1,031 to 9,262 s each on 32 vCPUs (AMD EPYC, Intel Xeon).", "r²SCAN+rVV10 single points with spin in VASP, 2 runs (6 atoms): 410 to 467 s each on 8 vCPUs (AMD EPYC).", "r²SCAN+rVV10 single points of the layers, together and alone, in VASP, 2 runs (6 atoms): 135 to 149 s each on 8 vCPUs (AMD EPYC)."]}